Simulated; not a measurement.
{"formula": "Tl2SiS3", "space_group": "P-1", "property": "point defect", "of": {"defect": "Ce on Tl's site", "site": ["Tl", "2i", 0.3112, 0.2574, 0.6098]}, "method": {"name": "r²SCAN+rVV10 supercell at one k-point, searched from several starting structures in PBEsol, corrected for its size, and set against HSE06's band edges", "program": "VASP 6.6.1, with our DFT code for the band edges and the permittivity, and pydefect 0.10.1 for the correction", "known_error": "Levels of a 4f shell weren't checked against measurement, but in r²SCAN Eu's lay 1.1 and 2.9 eV nearer the valence band, in two crystals, than an empirical model of spectra puts them; formation energies were 0.5 eV off for Schottky and Frenkel pairs, nearly all in halides, and a like calculation of neutral oxygen vacancies was 0.8 eV off."}, "notes": ["Charges from +3 to −1 were calculated, in a supercell of 48 atoms whose images lie 10.7 Å apart. There, at one mean-value k-point, away from Γ, VASP relaxed 24 defect structures with PBEsol, and then, with r²SCAN+rVV10, the best at each charge that the defect held. A relaxation stops, often at its first step in the second functional, once it is predicted to gain under 4 meV more in the first or 8 meV in the second, and that gain is counted. One that runs out of steps may have up to 50 meV left. The size correction (after Kumagai and Oba) uses a static permittivity of 12 to 22 by axis. Of two sites it is on the one that is lowest at a charge of +3, by 0.00 eV in PBEsol. Its other charges were started only there, and on another site its levels may differ.", "Each charge's spin was chosen at a k-point that splits degenerate levels, and in PBEsol unless another came close there, so a higher one may be the true one. Only the nearest neighbours are listed, so longer bonds may be left out.", "The remaining notes are on the crystal's structure and ground state.", "The gap in r²SCAN+rVV10 is typically 20 to 30% too narrow, by our tests.", "With spin–orbit coupling a gap in r²SCAN+rVV10 is usually too narrow, so it needn't be nearer the real one than the gap without."], "caution": "Some of these results are doubtful; see the notes after them.", "structure": {"cell": {"a": 6.549, "b": 6.681, "c": 8.328, "alpha": 68.2, "beta": 90.86, "gamma": 68.52}, "sites": [["Tl", "2i", 0.0592, 0.1115, 0.1713], ["Tl", "2i", 0.3112, 0.2574, 0.6098], ["Si", "2i", 0.4538, 0.4318, 0.1789], ["S", "2i", 0.1277, 0.5076, 0.2269], ["S", "2i", 0.2996, 0.7474, 0.5977], ["S", "2i", 0.479, 0.7511, 0.9962]], "relaxed_in": "r²SCAN+rVV10", "starting_structure": "a calculated one from the Materials Project"}, "values": {"stable_charges": null, "transition_levels": null, "formation_energy_with_fermi_level_at_valence_band_top_eV": null, "formation_energy_with_fermi_level_in_mid_gap_eV": null}, "ground_state": {"method": "r²SCAN+rVV10", "program": "our DFT code", "energy_above_hull_meV_per_atom": 0, "magnetic_order": "none"}, "notes_on_the_results": {"notes": ["The band edges are HSE06's, by our DFT code, 2.6 eV apart. Aligned by the mean electrostatic potential, HSE06's valence-band top lies 0.21 eV below r²SCAN+rVV10's, and its conduction-band bottom 0.18 eV above r²SCAN+rVV10's, whose gap is 2.25 eV with the supercell's settings. These values leave out spin–orbit coupling, which narrows the ground state's gap by 0.13 eV. Unless it is said below, a deep level stays put while those edges move, so its depth changes by that edge's shift.", "The defect's levels aren't settled, since at a charge of +1 and −1 a run didn't finish or didn't settle.", "The study goes on without counting those runs of the defect, so none of the numbers below is settled. As the Fermi level rises through the gap, the defect's charge goes from +2 to +1, then 0. (+2/+1) lies 1.93 eV above the valence-band top and 0.71 eV below the conduction-band bottom. (+1/0) lies 2.53 eV above the valence-band top and 0.11 eV below the conduction-band bottom. At a charge of 0 the electron has a wide orbital made of the band's own states, so that electron's energy is counted from the conduction-band bottom, and moves with it from r²SCAN to HSE06. But one of the defect's orbitals is on the border between those that move with their band edge and those that don't, which leaves its donor level and its acceptor level unsettled.", "At a charge of +2, with one unpaired electron and 96% of the atoms' spin on one Ce, it has 7 S at 2.87 to 3.43 Å and 1 Si at 3.62 Å, where Tl had 7 S at 2.98 to 3.51 Å and 1 Si at 3.59 Å. At a charge of +1, with two unpaired electrons and 85% of the atoms' spin on one Ce, it has 5 S at 2.83 to 3.06 Å and 1 Si at 3.56 Å, where Tl had 7 S at 2.98 to 3.51 Å and 1 Si at 3.59 Å (of which 2 S are now 3.71 to 3.85 Å away), and lies 0.6 Å off the site. At a charge of 0, with one unpaired electron and 93% of the atoms' spin on one Ce, it has 6 S at 2.83 to 3.57 Å and 1 Si at 3.56 Å, where Tl had 7 S at 2.98 to 3.51 Å and 1 Si at 3.59 Å (of which 1 S is now 3.85 Å away), and lies 0.6 Å off the site.", "Formation energy, not settled: 1.19 eV with the Fermi level in mid-gap (−1.45 eV at the valence-band top and 3.01 eV at the conduction-band bottom), under the conditions of growth that favour the defect most, with chemical potentials, counted from the elements at 0 K, of −4.18 eV for Ce and −0.08 eV for Tl, in equilibrium with elemental Si, solid Tl₄SiS₄ from the Materials Project and solid TlCeSiS₄ from Alexandria. Where the energy is below zero, the defect would form until it had moved the Fermi level.", "At a charge of +1 the defect can capture a hole from the valence-band top, which frees 1.93 eV. Its luminescence isn't settled, since its levels aren't, so these numbers are only for information. The atoms then move, by 8.5 amu^½ Å in mass-weighted distance, and give 0.40 eV to phonons, so the emission peaks at 1.54 eV. Of that relaxation, 0.16 eV is the correction for the cell's size, mostly for the ions' polarisation beyond it. The motion and its forces are only those within the cell. By the forces that set off that motion, the phonons' mean energy is 19 meV, and so the Huang–Rhys factor is 21. That makes the band 0.20 eV wide at half its height in the cold, and 0.34 eV at 300 K. The two states' parabolas cross 1.5 eV up, which is the classical barrier to capture without light. Any error in HSE06's gap passes into these energies.", "At a charge of +1 and −1 at least one starting structure didn't settle, or rearranged the whole cell, and is left out. Where Ce has a partly filled d or f shell, its levels are less sure, since r²SCAN misplaces such a shell. Spin–orbit coupling is left out, though it is strong in the f shell of Ce.", "The remaining notes are on the crystal's structure and ground state.", "Learned potentials relaxed some other structures of this formula and put them higher, and DFT didn't calculate them, so one may still be lower."]}, "run_times": {"this_property": ["Our DFT code, r²SCAN single point (12 atoms, 36 k-points): 9 s on 4 vCPUs (AMD EPYC).", "Our DFT code, r²SCAN single point (12 atoms, 120 k-points): 8 s on 16 vCPUs (AMD EPYC).", "Our DFT code, r²SCAN single point with band energies, 2 runs (12 atoms, 36 k-points): 6 s (bands at 53 k-points) and 10 s (bands at 102 k-points) on 16 vCPUs (AMD EPYC).", "Our DFT code, r²SCAN single point with band energies, 2 runs (12 atoms, 36 k-points): 12 s (bands at 15 k-points) and 16 s (bands at 30 k-points) on 4 vCPUs (AMD EPYC).", "Our DFT code, HSE06 single point with band energies (12 atoms, 36 k-points, bands at 4 k-points): 2.4 min on 16 vCPUs (AMD EPYC).", "Our DFT code, r²SCAN single point with band energies (12 atoms, 60 k-points, bands at 4 k-points): 11 s on 4 vCPUs (AMD EPYC).", "Our DFT code, r²SCAN DFPT Γ-point phonons, permittivity and Born charges with their ground state (12 atoms, 48 k-points, further k-points of its own for the field's response): 44 s on 16 vCPUs (AMD EPYC).", "Our DFT code, r²SCAN DFPT Γ-point phonons with their ground state (12 atoms, 210 k-points): 83 s on 16 vCPUs (AMD EPYC).", "pydefect, finite-size charge corrections, 18 runs: 2 to 3 s each on 4 vCPUs (AMD EPYC), summing to 44 s.", "Its runs, timed or not, include those on the perfect crystal, and any on an element, but not those behind its hull of competing phases."]}}